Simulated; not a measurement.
{"formula": "V4AlSnC2", "space_group": "P-6m2", "property": "orbital make-up of the electronic states", "method": {"name": "r²SCAN, with Löwdin's projections of the states", "program": "our DFT code", "known_error": "In our tests on 61 crystals, our DFT code and VASP agreed within 0.05 eV on a centre and 1 point on a share nine times in ten, but another choice of orbitals often changes a share by 10 to 60% of itself, and typically moves a centre by 0.1 eV, or by 0.3 for an early metal's d and 0.7 for a metal's p."}, "notes": ["Our DFT code projects the states on free atoms' orbitals, made orthogonal by Löwdin's method, and our own script averages over energy, so counts and shares are approximate.", "A shell's centre is the mean energy of the middle 80% of its filled states, over all its element's atoms, and its marks are the means around their 10% and 90% points. Its count includes its share of the bonds, so a formally empty shell has one too.", "Energies are from the Fermi level, and states are counted down to −17 eV. A shell may have gaps between its marks, so its centre is a mean and needn't be a level. Weight in a distant band can pull a mark far out, and the centre too.", "Densities of states are of both spins, and are converged to about 5%, except beside narrow peaks and in dips. Those at the Fermi level are averaged over about 0.1 eV, so beside a steep edge they take in its tail.", "The rest of the states lies in shells that aren't named, such as most elements' outer s, or in no orbital, as between the atoms. Most metals' empty p shells aren't projected on, so their neighbours' counts and shares take in part of that weight.", "These states are calculated without spin–orbit coupling, which would split Sn 5p.", "The remaining notes are on the crystal's structure and ground state.", "r²SCAN puts grey tin, the reference for Sn, about 0.1 eV per atom too far below white tin, the metal (against the real difference in Mehl et al., arXiv:2010.07168). So a metal's formation energy can be about 0.1 eV too high for each Sn atom, as our fit to measured intermetallics also finds, with a wide scatter. That changes its energy above the hull only where elemental Sn is a competing phase."], "values": {"filled_shells": {"V 3d": {"electrons_per_atom": 3.9, "centre_eV": -2.58, "lower_mark_eV": -6.3, "upper_mark_eV": -0.4}, "Al 3p": {"electrons_per_atom": 2.3, "centre_eV": -3.25, "lower_mark_eV": -7.1, "upper_mark_eV": -1.4}, "Sn 5s": {"electrons_per_atom": 1.4, "centre_eV": -8.37, "lower_mark_eV": -11.9, "upper_mark_eV": -3.7}, "Sn 5p": {"electrons_per_atom": 2.8, "centre_eV": null, "lower_mark_eV": null, "upper_mark_eV": -1.9}, "C 2p": {"electrons_per_atom": 3.3, "centre_eV": -4.61, "lower_mark_eV": -6.1, "upper_mark_eV": -3.5}}, "states_at_the_fermi_level_per_eV_per_atom": 0.51, "mean_states_per_eV_per_atom_in_ranges_from_the_fermi_level": {"−1.5 to 0 eV": 0.46, "−0.3 to 0 eV": 0.58, "0 to 0.3 eV": 0.6, "0 to 1.5 eV": 0.91}, "shares_at_the_fermi_level_percent": {"V 3d": 89, "Sn 5p": 3, "C 2p": 2, "Al 3p": 2, "Sn 5s": 1, "the rest": 3}, "states_at_the_fermi_level_per_eV_per_atom_of_its_element": {"V 3d": 0.91, "Al 3p": 0.083, "Sn 5s": 0.025, "Sn 5p": 0.14, "C 2p": 0.046}}, "structure": {"cell": {"a": 2.987, "c": 13.026}, "sites": [["V", "2g", 0, 0, 0.3275], ["V", "2h", "1/3", "2/3", 0.1631], ["Al", "1a", 0, 0, 0], ["Sn", "1d", "1/3", "2/3", 0.5], ["C", "2i", "2/3", "1/3", 0.2454]], "relaxed_in": "r²SCAN", "starting_structure": "a calculated one, made by putting other elements into a structure from the Materials Project or the Crystallography Open Database and relaxing it with the learned potential PET-OMat"}, "ground_state": {"method": "r²SCAN", "program": "our DFT code", "energy_above_hull_meV_per_atom": 53, "magnetic_order": "none"}, "notes_on_the_results": {"notes": ["Part of Sn 5p lies far down, among the s bands, which pull its lower mark down to −9.7 eV, and can pull its centre too, which comes out at −4.54 eV, so neither is given as a value.", "Within 1.5 eV of the Fermi level the density of states, per eV and atom and averaged over about 0.1 eV, is highest (1.66) at +1.45 eV. Within 1.5 eV of the Fermi level it is lowest (0.30) at −1.15 eV."]}, "run_times": {"this_property": ["Our DFT code, r²SCAN single point with density of states (8 atoms, 588 k-points, 3,125-point k-mesh for the density of states): 35 s on 4 vCPUs (AMD EPYC)."]}}